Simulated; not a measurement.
{"formula": "MnP2O8", "space_group": "C2/c", "property": "refractive index and optical absorption", "method": {"name": "r²SCAN+U by independent particles, moved to HSE06's gap, without excitons, local fields, phonons or spin–orbit coupling", "program": "dft", "known_error": "We have no test on magnets, and in our tests on 54 other crystals with direct gaps over 1.2 eV, it missed the refractive index measured below the gap by 3% on average."}, "notes": ["In a magnet one shift for all transitions is crude, and those within an ion's own shell, which colour many such crystals, are missing.", "Local fields, which are strong in an O–O pair, would lower the index most along its bond, and can halve the birefringence.", "The onsets share the error of HSE06's gap. In our tests on 44 magnetic insulators of 3d metals, HSE06 missed the measured gap, mostly an edge of absorption, by 0.7 eV on average, and was usually too wide.", "The remaining notes are on the crystal's structure and ground state.", "In our tests on oxides, the gap in r²SCAN with a U missed measured ones by 0.5 eV on average, and was about as often too wide as too narrow.", "r²SCAN+U can choose the wrong magnetic order, or give one to a crystal that really has none."], "structure": {"cell": {"a": 8.866, "b": 4.782, "c": 13.484, "beta": 107.4}, "sites": [["Mn", "4a", 0, 0, 0], ["P", "8f", 0.126, 0.4638, 0.3907], ["O", "8f", 0.0275, 0.2004, 0.3862], ["O", "8f", 0.0865, 0.4229, 0.7725], ["O", "8f", 0.0929, 0.3147, 0.9608], ["O", "8f", 0.2, 0.1099, 0.5863]], "relaxed_in": "r²SCAN+U (U = 1.7 eV on Mn)", "starting_structure": "a calculated one from the Alexandria database"}, "values": {"refractive_index_at_long_wavelengths": 1.88, "electronic_permittivity": 3.53, "refractive_index_at_589_nm": 1.96, "refractive_index_at_589_nm_by_polarisation": {"at 5° from c": 1.89, "along b": 1.91, "nearly perpendicular to the bc plane": 2.07}, "birefringence_at_long_wavelengths": 0.151, "birefringence_at_589_nm": 0.178, "abbe_number": 14, "onset_of_direct_absorption_at_1_per_μm_eV": 3.42, "onset_above_band_gap_eV": 0.06, "onset_of_direct_absorption_at_10_per_μm_eV": 3.64, "direct_absorption_at_589_nm_per_μm": 0, "efficiency_of_an_ideal_solar_cell_0.5_μm_thick_by_direct_absorption_percent": 1.6}, "ground_state": {"method": "r²SCAN+U", "program": "dft", "energy_above_hull_meV_per_atom": 128, "magnetic_order": "antiferromagnetic"}, "notes_on_the_results": {"notes": ["Every transition is moved up by 1.27 eV, which makes the least direct gap 3.37 eV, as in HSE06. That is also its band gap, to within 0.02 eV.", "The transition across r²SCAN+U's least direct gap is weak: its Kane energy 2|p|²/m is 0.05 eV, as a mean over polarisations. That is summed over the 2 transitions within about 0.03 eV of the lowest. No transition at that point up to 3.0 eV higher has a mean Kane energy of 1 eV.", "Some polarisation reaches 1 per μm at 3.39 eV, and at 3.49 eV all of them do, a spread of 0.10 eV. The first polarisation lies at 38° from c and the last at 23° from a, 82° apart.", "Up to 10 eV, the mean ε₂, smoothed by 0.1 eV, has 5 peaks, of which the lowest in energy and the most prominent are 2.7 at 3.8 eV, 3.6 at 4.8 eV, 4.2 at 5.4 eV and 2.5 at 7.2 eV."]}, "run_times": {"this_property": ["HSE06 single point with band energies (44 atoms, 16 k-points, bands at 5 k-points, spin-polarised): 69 s on 32 vCPUs (AMD EPYC).", "r²SCAN+U single point with independent-particle optics (44 atoms, 96 k-points, 48-point k-mesh for the optics, 288 bands, k·p interpolation between the k-points, spin-polarised): 3.4 min on 16 vCPUs (AMD EPYC).", "r²SCAN+U single point with independent-particle optics (44 atoms, 96 k-points, 1 k-point for the optics, 81 empty bands, spin-polarised): 2.7 min on 16 vCPUs (AMD EPYC).", "Together these used 2.2 vCPU-hours."]}}